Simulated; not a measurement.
{"formula": "Y2Zn7Al", "space_group": "P-4m2", "property": "plasma frequency and Fermi velocity", "method": {"name": "r²SCAN", "program": "The DFT code and BoltzTraP2 26.3.1", "known_error": "In our tests on 28 metals, its plasma frequencies missed the measured ones by 13% in the median and were mostly too high, most of all in the magnets Fe and FeSn, at 1.7 and 2.6 times the measured."}, "notes": ["BoltzTraP2 interpolated the bands from 765 irreducible k-points. The sums over the Fermi surface are at 300 K, without spin–orbit coupling. The plasma frequency is Drude's, unscreened. All electrons are taken to have one mean free path λ, which isn't calculated. Correlations that make electrons heavier are left out."], "structure": {"cell": {"a": 4.09, "c": 10.631}, "sites": [["Y", "2g", 0, 0.5, 0.2482], ["Zn", "1a", 0, 0, 0], ["Zn", "1b", 0.5, 0.5, 0], ["Zn", "1c", 0.5, 0.5, 0.5], ["Zn", "2g", 0, 0.5, 0.6398], ["Zn", "2g", 0, 0.5, 0.8652], ["Al", "1d", 0, 0, 0.5]], "relaxed_in": "r²SCAN", "starting_structure": "a calculated one from the Alexandria database"}, "values": {"plasma_frequency_eV": 5.76, "rms_fermi_velocity_1e5_m_per_s": 7.27, "resistivity_times_mean_free_path_1e-16_ohm_m2": 11.4, "lowest_plasma_frequency_eV": 5.15, "highest_plasma_frequency_eV": 6.04, "resistivity_times_mean_free_path_along_best_axis_1e-16_ohm_m2": 10.3, "resistivity_times_mean_free_path_along_worst_axis_1e-16_ohm_m2": 14.4}, "ground_state": {"method": "r²SCAN", "program": "dft", "energy_above_hull_meV_per_atom": 5, "magnetic_order": "none"}, "notes_on_the_results": {"notes": ["The plasma frequency is 6.04 eV in the ab plane and 5.15 along c, with a root mean square of 5.76. On their own k-mesh, these sums have 0.43 states per eV and atom at the Fermi level.", "The resistivity times λ is 10.3 × 10⁻¹⁶ Ω m² in the ab plane and 14.4 along c, with a harmonic mean of 11.4."]}, "run_times": {"this_property": ["r²SCAN single point with band energies (10 atoms, 256 k-points, bands at 50 k-points): 22 s on 4 vCPUs (AMD EPYC).", "r²SCAN single point with band energies, 6 runs (10 atoms, 256 k-points): from 16 s (bands at 288 k-points) to 44 s (bands at 320 k-points) on 16 vCPUs, summing to 2.6 min.", "BoltzTraP2, band interpolation and Boltzmann transport, 4 runs (10 atoms, 7 bands): from 9 s (50 irreducible k-points) to 16 s (765 irreducible k-points) on 4 vCPUs (AMD EPYC), summing to 48 s.", "Together these used 46 vCPU-minutes."]}}